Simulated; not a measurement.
{"formula": "CdGaON", "space_group": "Pca2_1", "property": "point defect", "of": {"defect": "Cd vacancy"}, "method": {"name": "DD-RSH-CAM supercell at one k-point, with the atoms held where r²SCAN left them after a search in PBEsol, and corrected for its size", "program": "VASP 6.6.1, with our DFT code for the band gap and the permittivities, and pydefect 0.10.1 for the correction"}, "notes": ["Charges from +4 to −2 were calculated, in a supercell of 64 atoms whose images lie 10.5 Å apart. There, at one mean-value k-point, away from Γ, VASP relaxed 35 defect structures with PBEsol, and then, with r²SCAN, the best at each charge that the defect held. A relaxation stops, often at its first step in the second functional, once it is predicted to gain under 4 meV more in the first or 8 meV in the second, and that gain is counted. One that runs out of steps may have up to 50 meV left. The size correction (after Kumagai and Oba) uses a static permittivity of 10.1 to 12.8 by axis.", "At a charge of 0 or above, the vacancy's holes can bond the anions around it in many ways. So further starting structures brought those anions together, or moved one towards the empty site. The most promising new structures, if any, were also relaxed in r²SCAN, and count where it finds them clearly lower. A still lower one isn't ruled out.", "Only the nearest neighbours are listed, so longer bonds may be left out.", "In our tests on nine oxides of Zn, Cd or main-group metals, DD-RSH-CAM's gap was always wider than the measured one, by 0.7 eV on average. So this gap may be too wide, and levels may lie nearer one edge or both than is given.", "The remaining notes are on the crystal's structure and ground state.", "The gap of an oxide of Zn, Cd, In or tetravalent Sn in r²SCAN is often half the real one."], "caution": "Some of these results are doubtful; see the notes after them.", "values": {"host_band_gap_eV": 2.08, "stable_charges": null, "transition_levels": [{"charges": "+4/+1", "above_valence_band_eV": null, "below_conduction_band_eV": null}, {"charges": "+1/-1", "above_valence_band_eV": null, "below_conduction_band_eV": null}]}, "structure": {"cell": {"a": 5.803, "b": 6.92, "c": 5.347}, "sites": [["Cd", "4a", 0.0711, 0.1448, 0], ["Ga", "4a", 0.0909, 0.6051, 0.0097], ["O", "4a", 0.0479, 0.1516, 0.4268], ["N", "4a", 0.1042, 0.5937, 0.3694]], "relaxed_in": "r²SCAN", "starting_structure": "a calculated one from the Open Quantum Materials Database"}, "ground_state": {"method": "r²SCAN", "program": "our DFT code", "energy_above_hull_meV_per_atom": 51, "magnetic_order": "none"}, "notes_on_the_results": {"notes": ["VASP then ran DD-RSH-CAM on seven of the defect's structures and on the perfect cell, with the atoms held. Those are the states that were stable in r²SCAN or might become so, and the hybrid hasn't tested any other charge. The valence-band top is the perfect cell's highest level, moved by r²SCAN's step from its k-point to the true top, and the gap of 2.1 eV is DD-RSH-CAM's by our DFT code. DD-RSH-CAM's share of exact exchange falls from 100% at short range to 18% at long range, which is the inverse of the crystal's electronic permittivity, and is half way between at 0.4 Å.", "As the Fermi level rises through the gap, the defect's charge seems to go from +4 to +1, then −1. (+4/+1) isn't settled, and came out 0.80 eV above the valence-band top and 1.27 eV below the conduction-band bottom. It takes more than one electron at once (negative U), and there the charge +3 lies 0.87 eV higher and +2 lies 0.34 eV higher. (+1/−1) isn't settled: at a charge of 0, a further hole may well be held like the one before it, but this method can't show by how much. Whatever that state's energy, the charges +1 and −1 cross 0.81 eV above the valence-band top and 1.26 eV below the conduction-band bottom, so the acceptor level is at least that deep. The charge of +1 may not be stable at all, since the state at a charge of 0 may lie lower.", "Counting from the valence-band top, the study from r²SCAN's energies, in HSE06's gap of 1.7 eV, has (+4/−1) unsettled at 0.29 eV; (−1/−2) at 1.62 eV. That puts (−1/−2) 0.03 eV below HSE06's conduction-band bottom. Not all of that study's levels are settled.", "At a charge of −1, with one unpaired electron and 82% of the atoms' spin on one N, its nearest N (at first 2.19 Å away) moves about 0.15 Å outwards, and its 3 nearest O (at first 2.20 to 2.29 Å away) move by up to 0.3 Å outwards. At a charge of +1, with one unpaired electron and 73% of the atoms' spin on one O, one O atom nearby moves 2.4 Å, into the empty site, and then has 1 N at 1.38 Å. At a charge of +4, one N atom nearby moves 2.3 Å, into the empty site, and then has 2 O at 1.23 to 1.38 Å.", "At a charge of +2, DD-RSH-CAM leaves a force of 3.2 eV/Å, net of any in the perfect cell, on an atom of a localised state that misses being stable by 0.34 eV, so that state might gain up to some tenths of an eV by relaxing.", "These further numbers aren't settled. By DD-RSH-CAM's own states, at +4, +3, +2, +1, 0, −1 and −2, (0/−1) lies 0.80 eV inside the valence band.", "The study in r²SCAN has these doubts, which the hybrid hasn't tested. With the Fermi level at the valence-band top, Ga on Cd's site and a distant vacancy of Ga together cost 3.4 eV less, so there this vacancy may turn into such a pair."], "on_the_method": {"known_error": "This sort of defect wasn't checked systematically, but donors' levels deeper than 0.1 eV were 0.4 eV from measured ones on average, and anion vacancies' 0.2 eV."}}, "run_times": {"this_property": ["Our DFT code, r²SCAN DFPT permittivity and Born charges with their ground state (16 atoms, 120 k-points, 1,188-point k-mesh for the density and further k-points of its own for the field's response): 6.1 min on 16 vCPUs (AMD EPYC).", "Our DFT code, RPA@r²SCAN dielectric matrix at one q-point with its ground state (16 atoms, 2 k-points, 896 empty bands, 150 eV screening cutoff): 16 s on 16 vCPUs (AMD EPYC).", "Our DFT code, DD-RSH-CAM single point (16 atoms, 90 k-points): 1.7 min on 16 vCPUs (AMD EPYC).", "Our DFT code, r²SCAN single point (16 atoms, 48 k-points): 13 s on 4 vCPUs (Intel Xeon 6975P-C).", "Our DFT code, HSE06 single point (16 atoms, 90 k-points): 99 s on 16 vCPUs (AMD EPYC).", "Our DFT code, r²SCAN single point with band energies (16 atoms, 108 k-points, bands at 4 k-points): 3 s on one H100 GPU.", "Our DFT code, r²SCAN DFPT Γ-point phonons, permittivity and Born charges with their ground state (16 atoms, 120 k-points, 1,188-point k-mesh for the density and further k-points of its own for the field's response): 8.2 min on 16 vCPUs (AMD EPYC).", "pydefect, finite-size charge corrections, 40 runs: 2 to 3 s each on 4 vCPUs, summing to 94 s.", "Its runs, timed or not, include those on the perfect crystal, and the semilocal search for the defect's structures."]}}